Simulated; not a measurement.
{"material": "amorphous Y₂O₃", "defect": "Zr in place of Y", "method": "These results are calculated by density functional theory, in the hybrid HSE06 unless a key names another functional. The film is modelled by 6 periodic cells, with no surface, which were chosen from 12 for a low energy and a wide gap. First the learned potential PET-MAD-S 1.6 quenched them from the melt at about 600 K/ps, with springs to keep hot anions from pairing. r²SCAN then aged each by keeping whichever of over 100 local disturbances lowered it, and r²SCAN+rVV10 relaxed it to zero stress. Plain r²SCAN then relaxed its atoms once more. Each site is a random Y atom of a cell. The film only relaxes about the defect, and isn't melted or annealed with it, so an impurity that was there during growth may be bonded otherwise. Our plane-wave PAW DFT code relaxed each charge at fixed volume and spin, first in r²SCAN (500 eV) from distorted starts and from the neighbouring charges' structures, and then in HSE06 (450 eV) from the best of those, at the k-point (¼, ¼, ¼), with Γ too for the band edges. Spin–orbit coupling and zero-point motion are left out. Charged cells have Kumagai and Oba's correction, and vertical levels that of Gake et al., both in our own code, with the film's dielectric constants from perturbation theory in r²SCAN, at Γ in one to three of its cells.", "known_error": "In our tests, mostly on vacancies, H and main-group guests in oxides and nitrides, a site's thermodynamic level in HSE06 moved by 0.05 eV in VASP at the same structures (root mean square), by 0.2 in a cell four times as large, and by 0.2 with 60% more starts, which moved a mean of six sites by 0.1. Most hardly moved, and a few by 1 eV or more. Those starts moved HSE06's vertical levels by 0.4 eV, and formation energies in both HSE06 and r²SCAN by 0.2, apart from two sites in Si₃N₄. Where we compared them, HSE06's gaps of such cells lay from about 1.5 eV under measured ones (SiO₂ and AlN) to about 1 over (Nb₂O₅), so whether a level near an edge is in a real film's gap isn't settled.", "check_against_measurements": "In HSE06, eleven vertical levels in amorphous oxides were 0.9 eV from measured absorption, photoemission and detrapping energies (root mean square), which misses our bar of 0.6, though an absorption also has the attraction that these leave out. The error in a change was 1.2 eV, against 2.1 for predicting none. HSE06's thermodynamic levels in two silicate glasses failed against redox potentials in melts: under 80% of pairs were in order, and changes were worse than predicting none. A melt compensates each charge and these cells don't, and the errors follow the defect's charge, by about 1 eV for each unit.", "definitions": "A level is the Fermi level at which two relaxed charges are equal in energy, whatever barrier lies between them. A vertical level keeps the atoms of its first charge, and has no attraction between electron and hole. Each method's edges are its own highest filled and lowest empty levels of the same cell with nothing added. They can be tail states, and they and the film's own traps can lie on the miscoordinated atoms that a fast quench leaves. U is the level at which a charge gains an electron less that at which it loses one. It is given only at sites where every carrier is on or beside the defect, and the spin on the Zr changes in both steps with no bond between anions made or broken, so its mean needn't be the difference of the mean levels. A carrier counts as spread if under about half of it lies in a sphere of 15 atoms' volume. So small a cell can't hold a shallow, hydrogen-like state. A state with no unpaired electron is spin-restricted. Each method has its own state of each charge, which is the lowest that it found, except that one with a spread carrier has to be 0.7 eV lower to count, and one with a carrier trapped elsewhere 0.5 eV. Charges that weren't tried can be lower, as the film itself can trap further carriers. A bond is any contact within 0.45 Å of the covalent radii's sum that no third atom bridges at over 80°. Formation energies have the Fermi level at the method's own valence edge, and exchange atoms with ω-Zr and hcp Y. They leave out what the glass itself gained, where undoing the defect shows a gain. If the Zr held all the change, its formal valence would be the charge plus 3. An atom's spin or share is that in its Voronoi cell.", "charges_tried": ["+1", "0", "−1"], "site": "6 of 6", "place_angstrom": [2.8, 7.74, 0.74], "bonds_of_the_Y_that_was_there_in_r2scan": "O at 2.18, O at 2.22, O at 2.22, O at 2.34, O at 2.34, O at 2.36 Å", "the_host_cells_atoms_by_number_of_bonds_in_r2scan": {"O": {"3": 6, "4": 49, "5": 8}, "Y": {"5": 8, "6": 24, "7": 10}}, "structure_before_relaxing_made_from_the_r2scan_host": {"lattice_angstrom": [[11.605, -0.215, 0.183], [-0.215, 11.305, 0.391], [0.176, 0.379, 11.772]], "positions_angstrom": {"O1": [-0.41, 0.93, 12.12], "O2": [6.47, 3.55, 2.12], "O3": [4.42, 1.13, 8.62], "O4": [11.68, 0.71, 3.46], "O5": [8.88, 2.9, -0.3], "O6": [1.23, 11.81, 10.19], "O7": [3.0, 3.74, 3.3], "O8": [2.15, 9.4, 5.01], "O9": [9.16, 2.16, 5.66], "O10": [8.47, 10.74, 4.76], "O11": [7.64, 7.24, 1.96], "O12": [4.98, 7.55, 0.39], "O13": [8.04, 4.28, 8.83], "O14": [4.86, 3.92, 7.53], "O15": [8.66, 6.51, 5.47], "O16": [3.49, 5.86, 12.77], "O17": [0.85, 2.41, 6.83], "O18": [4.83, 4.09, 11.11], "O19": [11.3, 9.47, 8.98], "O20": [5.01, 6.1, 3.46], "O21": [5.11, 1.3, 1.24], "O22": [7.23, 9.46, 10.69], "O23": [4.6, -0.33, 10.94], "O24": [2.34, 4.78, 6.67], "O25": [6.36, 1.34, 4.34], "O26": [8.98, 1.95, 2.37], "O27": [11.36, -3.45, 5.2], "O28": [9.47, 0.13, 8.79], "O29": [1.27, 5.85, 9.19], "O30": [10.18, 9.02, 3.08], "O31": [7.47, 10.83, 1.96], "O32": [4.38, 6.94, 6.11], "O33": [2.37, 1.24, 0.44], "O34": [9.74, 6.92, 9.36], "O35": [5.02, 9.41, 8.68], "O36": [10.98, -0.19, 6.25], "O37": [11.0, 2.53, 9.35], "O38": [3.23, 0.76, 3.18], "O39": [2.44, 7.26, 3.02], "O40": [6.64, 6.77, 8.23], "O41": [6.85, 1.7, 10.5], "O42": [1.17, 6.44, 0.11], "O43": [11.4, 6.46, 3.01], "O44": [8.24, 9.14, 7.31], "O45": [4.02, 2.17, 5.59], "O46": [4.13, 6.34, 9.62], "O47": [10.5, 8.8, 11.59], "O48": [11.62, 3.65, 3.72], "O49": [10.12, 5.8, 12.34], "O50": [1.66, 9.56, 1.69], "O51": [8.98, 4.79, 3.36], "O52": [2.45, 3.23, 9.67], "O53": [2.2, -0.04, 7.03], "O54": [4.93, 9.97, 5.59], "O55": [4.92, 9.47, 2.63], "O56": [7.24, 1.13, 7.72], "O57": [1.97, 8.42, 8.15], "O58": [10.48, 4.89, 6.88], "O59": [6.31, 4.12, 5.04], "O60": [6.84, 8.33, 4.67], "O61": [0.95, 3.95, 12.55], "O62": [1.82, 8.77, -0.97], "O63": [6.85, 6.02, 11.0], "Y64": [6.01, 2.39, 6.48], "Y65": [12.11, 10.28, 11.99], "Y66": [0.63, 9.45, 6.77], "Y67": [9.24, 9.2, 9.6], "Y68": [9.89, -0.1, 2.38], "Y69": [11.25, 1.9, 5.21], "Y70": [2.97, 6.59, 7.81], "Y71": [7.95, 2.93, 3.99], "Y72": [4.27, 2.02, 10.8], "Y73": [4.12, 8.07, 4.18], "Y74": [10.21, 3.65, 1.7], "Y75": [6.04, 11.23, 9.72], "Y76": [6.54, 8.94, 1.12], "Y77": [1.57, 5.32, 2.31], "Y78": [12.02, 4.1, 8.07], "Y79": [7.13, 6.16, 3.88], "Y80": [2.92, 10.37, 9.27], "Y81": [4.12, 4.8, 5.22], "Y82": [8.73, 6.05, 7.61], "Y83": [3.48, 10.9, 1.71], "Y84": [4.79, 2.4, 3.14], "Y85": [0.05, 0.7, 8.11], "Y86": [0.46, 7.74, 9.99], "Y87": [3.21, 11.25, 5.59], "Y88": [0.73, 8.62, 3.51], "Y89": [3.0, 2.51, 7.56], "Y90": [7.24, 1.73, 0.84], "Y91": [6.44, 10.56, 4.01], "Y92": [8.85, 5.36, 10.76], "Y93": [1.61, 2.08, 2.36], "Y94": [0.57, 1.98, -0.86], "Y95": [9.12, 8.68, 5.16], "Y96": [5.59, 5.66, 12.82], "Y97": [9.82, 7.26, 1.63], "Y98": [5.84, 4.81, 9.26], "Y99": [2.65, 5.15, 10.88], "Y100": [10.55, 5.49, 4.78], "Y101": [6.04, 8.44, 6.84], "Y102": [8.75, 2.23, 9.43], "Y103": [8.59, 11.41, 6.92], "Y104": [5.78, 7.83, 10.08], "Zr105": [2.8, 7.74, 0.74]}}, "gap_in_hse06_ev": 5.1, "gap_in_r2scan_ev": 4.08, "levels": [{"charges": "+1/0", "above_valence_edge_in_hse06_ev": 4.33, "below_conduction_edge_in_hse06_ev": 0.78, "above_valence_edge_in_r2scan_ev": 3.5, "notes_on_hse06": ["Here a carrier lies mainly on the film's atoms beyond the defect's first neighbours at charge 0, in a trap that the film has anyway or that the defect made."]}, {"charges": "0/−1", "above_valence_edge_in_hse06_ev": 4.63, "below_conduction_edge_in_hse06_ev": 0.48, "above_valence_edge_in_r2scan_ev": 3.77, "notes_on_hse06": ["Here a carrier lies mainly on the film's atoms beyond the defect's first neighbours at charge 0 and −1, in a trap that the film has anyway or that the defect made."]}], "states_in_hse06": [{"charge": "+1", "unpaired_electrons": 0, "lowest_of_the_charges_tried_at_fermi_levels": "below 4.33 eV", "formation_energy_in_r2scan_ev": -2.27, "correction_included_in_hse06_ev": 0.11, "bonds_of_the_added_Zr": "O at 2.00, O at 2.07, O at 2.10, O at 2.18, O at 2.18, O at 2.19 Å", "unpaired_electrons_tried_in_either_method": [0], "starts": {"HSE06": 1, "r²SCAN": 7}, "largest_force_ev_per_angstrom": 0.042, "relaxed_positions_of_atoms_that_moved_over_0.15_angstrom": {"O12": [4.73, 7.68, 0.38], "O39": [2.46, 7.28, 2.87], "O50": [1.75, 9.44, 1.63]}}, {"charge": "0", "unpaired_electrons": 1, "carriers": "some trapped elsewhere in the film", "lowest_of_the_charges_tried_at_fermi_levels": "above 4.33 eV and below 4.63 eV", "formation_energy_in_r2scan_ev": 1.24, "bonds_of_the_added_Zr": "O at 1.99, O at 2.08, O at 2.08, O at 2.10, O at 2.21, O at 2.24 Å", "atoms_with_most_spin": [{"atom": "Y77", "spin": 0.2, "from_the_added_atom_angstrom": 3.2, "bonds": "O at 2.22, O at 2.26, O at 2.28, O at 2.30, O at 2.43, O at 2.61, O at 2.77 Å"}, {"atom": "Y81", "spin": 0.16, "from_the_added_atom_angstrom": 5.6, "bonds": "O at 2.29, O at 2.34, O at 2.34, O at 2.40, O at 2.47, O at 2.69, O at 2.74 Å"}], "other_minima": [{"uncorrected_energy_over_this_in_hse06_ev": 0.54, "unpaired_electrons": 1, "carriers": "on or beside the defect"}, {"uncorrected_energy_over_this_in_hse06_ev": 0.71, "unpaired_electrons": 1, "carriers": "on or beside the defect"}], "unpaired_electrons_tried_in_either_method": [1], "starts": {"HSE06": 3, "r²SCAN": 10}, "largest_force_ev_per_angstrom": 0.016, "relaxed_positions_of_atoms_that_moved_over_0.15_angstrom": {"O12": [4.73, 7.67, 0.36], "O14": [4.94, 3.82, 7.62], "O24": [2.45, 4.66, 6.83], "O39": [2.49, 7.41, 2.73], "Y77": [1.66, 5.33, 2.5]}}, {"charge": "−1", "unpaired_electrons": 2, "carriers": "some trapped elsewhere in the film", "lowest_of_the_charges_tried_at_fermi_levels": "above 4.63 eV", "formation_energy_in_r2scan_ev": 5.0, "correction_included_in_hse06_ev": 0.1, "bonds_of_the_added_Zr": "O at 1.99, O at 2.07, O at 2.08, O at 2.10, O at 2.22, O at 2.23 Å", "atoms_with_most_spin": [{"atom": "Y103", "spin": 0.23, "from_the_added_atom_angstrom": 8.6, "bonds": "O at 2.26, O at 2.27, O at 2.27, O at 2.30, O at 2.34, O at 2.50 Å"}, {"atom": "Y77", "spin": 0.2, "from_the_added_atom_angstrom": 3.2, "bonds": "O at 2.23, O at 2.26, O at 2.27, O at 2.30, O at 2.44, O at 2.60, O at 2.76 Å"}, {"atom": "Y101", "spin": 0.18, "from_the_added_atom_angstrom": 6.5, "bonds": "O at 2.28, O at 2.29, O at 2.30, O at 2.31, O at 2.44, O at 2.46 Å"}, {"atom": "Y81", "spin": 0.16, "from_the_added_atom_angstrom": 5.6, "bonds": "O at 2.31, O at 2.32, O at 2.32, O at 2.41, O at 2.52, O at 2.67, O at 2.69 Å"}], "other_minima": [{"uncorrected_energy_over_this_in_hse06_ev": 0.05, "unpaired_electrons": 0}, {"uncorrected_energy_over_this_in_hse06_ev": 0.71, "unpaired_electrons": 2}], "unpaired_electrons_tried_in_either_method": [0, 2], "starts": {"HSE06": 4, "r²SCAN": 14}, "largest_force_ev_per_angstrom": 0.027, "relaxed_positions_of_atoms_that_moved_over_0.15_angstrom": {"O12": [4.73, 7.7, 0.38], "O24": [2.42, 4.67, 6.83], "O39": [2.48, 7.41, 2.73], "O44": [8.44, 8.95, 7.35], "O54": [4.79, 9.85, 5.48], "O56": [7.35, 1.41, 7.81], "Y77": [1.66, 5.32, 2.5]}}]}